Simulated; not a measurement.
{"title": "HBr splitting its H–Br bond, from starts over W and O, on W(110), with half a layer of O in threefold hollows (2×1)", "sort": "an etchant's dissociation", "process": "chemical etching, by neutral molecules or atoms in a vacuum, with no ions, light or solvent", "equation": "the surface + HBr(g) → Br (on 3 W) + H (on 1 O)", "notation": "A star marks an atom that is bound to the rest of the solid, a dot a dangling bond, and (g) one molecule or atom in the gas.", "surface": "W(110), with half a layer of O in threefold hollows (2×1).", "molecules": ["HBr, hydrogen bromide"], "series": [{"series": "A molecule parts over two of the surface's atoms (the proton's relay: none; the surface: W(110), with half a layer of O in threefold hollows (2×1); the atoms to which its halves are drawn: W and O)", "what_changes": "the etchant", "here": "HBr"}, {"series": "A molecule parts over two of the surface's atoms (the etchant: HBr; the proton's relay: none; the atoms to which its halves are drawn: a cation and O)", "what_changes": "the surface and its site", "here": "W(110), with half a layer of O in threefold hollows (2×1); W and O"}], "method": {"slab": "The slab was cut from the bulk crystal, with 4 atomic layers. The lowest 2 are held at the bulk's places. For this record DFT relaxed all but the 32 held atoms of the slab's 72 (W₆₄O₈), in a periodic cell of 10.95 by 10.95 Å at 109° (1.13 nm²) that is 25 Å high.", "dft": "Plane-wave PAW DFT, with a cutoff of 540 eV (around which the plane waves fade out), a 3×3 mesh of k-points centred on Γ, Gaussian smearing of 0.2 eV and a dipole correction. Each gas is one molecule in a box, at the same cutoff. Structures were converged on r²SCAN+rVV10's own forces, to 0.03 eV/Å unless a doubt says otherwise, by our optimiser, in which a learned potential only chooses the next point. Each energy is then a single point with a search for lower electronic states, magnetic ones included. The values in rev-vdW-DF2 and RPBE are such single points on r²SCAN+rVV10's structures, and not those methods' own minima or saddles. RPBE has no dispersion term, so can put a state that dispersion binds, as it does a large adsorbed molecule, far too high.", "search": "Paths were searched with the potential PET-MAD (PET-MAD-S 1.6, learned from r²SCAN without spin), with D3(BJ) added. From 6 choices of reacting atoms it relaxed 103 poses with the bonds half made, tried to climb from 9 of them to saddles, and drove the bonds from 10 other starts, and found 9 paths, repeats included. The choices were of these sorts: over two bonded atoms; over two atoms that aren't bonded. 6 of the lowest paths were then tried in DFT. The record gives one that runs downhill from the gas if there is one, and otherwise the lowest, preferring those without side reactions. A lower path, or another reaction altogether, may exist. Any barrier between the gas and the path's start wasn't searched for in DFT. Beside those counts, a second search from 27 new starts, with another learned potential, offered DFT two further paths.", "zero_point_terms": "They are harmonic, from the vibrations of 6 atoms at and around the reacting bonds, with all the others held."}, "known_errors": ["This sort of step hasn't been checked against measurements. Where 17 saddles from the same search were set against experiments, mostly for small molecules on silicon and metals, r²SCAN+rVV10's energy from the gas was off by 0.38 eV on average (70% of their mean size), and too low in 16. In a related check of 14 measured bonds of H, O, Cl and I atoms to metals, r²SCAN+rVV10 overbound by a mean 12% (28% in the four with a halogen), where RPBE erred by 5%.", "In a random 44 steps with a whole barrier, a harder search from another seed moved that by a mean 0.04 eV (3%), and lowered no highest saddle by over 0.05 eV, but in two it found only a barrier 0.3 or 0.5 eV (5 or 48%) higher. Of eight with a partial or stray path, it lowered one by 1.05 eV (75% of those barriers' mean). Of 11 with no barrier, it gave a saddle in one. ", "Energies are electronic ones, extrapolated to no smearing, with no zero-point, thermal or entropy terms and no spin–orbit coupling. They hold for this slab and coverage, and the slab's size wasn't varied for this case."], "reacting_bonds": {"mechanism_searched": "The molecule's Br is drawn towards W, but may end elsewhere. Its H is drawn towards O, but may end elsewhere.", "site_and_mechanism": "over two bonded atoms", "bonds_to_break": ["Br73–H74"], "pairs_that_the_search_drew_together": ["W49–Br73", "O65–H74"]}, "outcome": "No barrier was found along this path. DFT followed it downhill to the reacted state. It starts 0.38 eV below the reactants apart, with the gas's nearest atom 2.0 Å from one of the surface's. That took a rough scan of the bonds' lengths out of a shallow minimum, which rose by no more than 0.01 eV.", "values": [{"quantity": "barrier from the path's start to its end", "definition": "No saddle was found, in r²SCAN+rVV10. The other methods didn't test that.", "eV": {"r²SCAN+rVV10": 0.0}}, {"quantity": "adsorption energy", "definition": "The energy of the path's start less that of the reactants apart. It's negative where the gas binds, before it reacts. Only places near the reacting sites were searched.", "eV": {"r²SCAN+rVV10": -0.38, "rev-vdW-DF2": -0.31, "RPBE": 0.15}, "agreement": "The slab's 2 methods with dispersion agree on the sign, and span 0.07 eV, or 18% of r²SCAN+rVV10's value. RPBE, without dispersion, has the opposite sign to r²SCAN+rVV10.", "zero_point_term_to_add_eV": {"r²SCAN+rVV10": 0.03}}, {"quantity": "reaction energy", "definition": "The energy of the path's end less that of the reactants apart. It's negative where the step releases energy. The product is the minimum in which this path ends, and may not be the lowest.", "eV": {"r²SCAN+rVV10": -1.4, "rev-vdW-DF2": -1.17, "RPBE": -0.44}, "agreement": "The slab's 2 methods with dispersion agree on the sign, and span 0.23 eV, or 16% of r²SCAN+rVV10's value. RPBE, without dispersion, has the same sign as r²SCAN+rVV10.", "zero_point_term_to_add_eV": {"r²SCAN+rVV10": 0.15}}], "states": {"about": "All of these are r²SCAN+rVV10's, unless a key names another method. An atom's number is its place in the cell, and a bonded neighbour is any atom within about 1.3 times the sum of the covalent radii, which at a saddle can be a mere contact. Energies count from the surface before the step, with any arriving gas far away. Stiff vibrations are the harmonic ones above 1300 cm⁻¹, of the atoms around the reacting bonds alone. Where a molecule has no bound empty level, its LUMO is a state of its box. A d band's centre is taken from 10 eV below the Fermi level to 5 eV above. The dipole is the whole cell's, and is positive where its positive end is on top.", "in_order": [{"state": "the surface before the step", "is": "a minimum", "bonded_neighbours_Å": {"W49": "O65 2.04, 10 W at 2.63 to 3.20", "O65": "W49 2.04, W53 2.05, W54 2.06"}, "bader_charges_e": {"W49": 0.38, "O65": -1.14}, "work_function_eV": 5.13, "d_band_centres_from_the_fermi_level_eV": {"W49": -0.55}, "dipole_e_Å": 0.0}, {"state": "the arriving gas", "is": "a molecule of HBr", "lengths_Å": {"Br73–H74": 1.42}, "stiff_vibrations_per_cm": [2637], "bonded_neighbours_Å": {"Br73": "H74 1.42", "H74": "Br73 1.42"}, "bader_charges_e": {"Br73": -0.13, "H74": 0.13}, "homo_lumo_gap_eV": {"r²SCAN+rVV10": 6.8}}, {"state": "the path's start", "is": "a minimum", "energy_eV": -0.38, "lengths_Å": {"Br73–H74": 1.44, "W49–Br73": 3.31, "O65–H74": 1.95}, "stiff_vibrations_per_cm": [2381], "bonded_neighbours_Å": {"W49": "O65 2.09, 10 W at 2.62 to 3.20", "O65": "W53 2.04, W54 2.06, W49 2.09", "Br73": "H74 1.44", "H74": "Br73 1.44"}, "bader_charges_e": {"W49": 0.38, "O65": -1.17, "Br73": -0.18, "H74": 0.23, "sum over the atoms from the gas": 0.04}, "work_function_eV": 4.92, "dipole_e_Å": 0.12}, {"state": "the path's end", "is": "a minimum", "energy_eV": -1.4, "lengths_Å": {"Br73–H74": 2.79, "W49–Br73": 2.65, "O65–H74": 0.97}, "stiff_vibrations_per_cm": [3733], "bonded_neighbours_Å": {"W49": "O65 2.26, 10 W at 2.64 to 3.22, Br73 2.65", "O65": "H74 0.97, W53 2.07, W54 2.18, W49 2.26", "Br73": "W49 2.65, W61 2.78, W50 2.88", "H74": "O65 0.97"}, "bader_charges_e": {"W49": 0.37, "O65": -1.26, "Br73": -0.49, "H74": 0.63, "sum over the atoms from the gas": 0.14}, "work_function_eV": 4.66, "dipole_e_Å": 0.28, "other_bonds_since_the_reactants": "W50–Br73 and W61–Br73 formed"}]}, "structures": {"about": "Positions in Å of the reacting groups and the atoms that hold them, with the vacuum along +z. The minima and saddles are r²SCAN+rVV10's. The slab is periodic in its plane, so two bonded atoms may be printed a cell apart.", "the path's start": "W49 3.54 5.23 12.68; W50 2.64 7.83 12.65; W53 6.41 5.14 12.71; W54 5.49 7.72 12.71; W61 0.92 5.14 12.71; O65 5.03 6.09 13.88; Br73 2.76 5.20 15.90; H74 4.02 5.78 15.52", "the path's end": "W49 3.54 5.20 12.72; W50 2.63 7.82 12.70; W53 6.43 5.13 12.70; W54 5.49 7.75 12.69; W61 0.89 5.14 12.73; O65 5.16 6.07 14.03; Br73 2.33 6.02 14.94; H74 5.13 6.04 15.00"}, "run_times": ["search for the step's paths with the learned potential PET-MAD and D3(BJ) (74 atoms): 1,075 s on 16 vCPUs (AMD EPYC).", "starts for a second search with the learned potential PET-MAD and D3(BJ) (74 atoms): 202 s on 8 vCPUs (AMD EPYC).", "searches for saddles and their ends with a learned potential, and not DFT (74 atoms): 25 s on one shared H100.", "single points on a second search's paths with the learned potential PET-MAD and D3(BJ) (74 atoms): 55 s on 4 vCPUs (AMD EPYC).", "r²SCAN+rVV10 relaxation, with the learned potential PET-MAD choosing the steps, 2 runs (72 to 74 atoms): 120 to 228 s each on 16 vCPUs (AMD EPYC, AMD EPYC 9755).", "r²SCAN+rVV10 single point, with a search for lower electronic states, 4 runs (72 to 74 atoms): 663 to 2,249 s each on 16 vCPUs (Intel Xeon).", "r²SCAN+rVV10 relaxation of a molecule in the DFT code, with the learned potential PET-MAD choosing the steps (2 atoms): 13 s on 8 vCPUs (AMD EPYC).", "r²SCAN+rVV10 single point of a molecule in the DFT code, with a search for lower electronic states (2 atoms): 16 s on 8 vCPUs (AMD EPYC).", "r²SCAN+rVV10 search for saddles and their ends in the DFT code, with the learned potential PET-MAD choosing the steps (74 atoms): 4,485 s on 16 vCPUs (Intel Xeon).", "rev-vdW-DF2 single point of a molecule in the DFT code, with a search for lower electronic states (2 atoms): 11 s on 8 vCPUs (AMD EPYC).", "RPBE single point of a molecule in the DFT code, with a search for lower electronic states (2 atoms): 6 s on 8 vCPUs (AMD EPYC).", "rev-vdW-DF2 single point, with a search for lower electronic states (72 atoms): 725 s on 16 vCPUs (Intel Xeon).", "RPBE single point, with a search for lower electronic states (72 atoms): 290 s on 16 vCPUs (Intel Xeon).", "rev-vdW-DF2 single points on 2 structures in the DFT code, with a search for lower electronic states (74 atoms): 951 s on 16 vCPUs (Intel Xeon).", "RPBE single points on 2 structures in the DFT code, with a search for lower electronic states (74 atoms): 1,881 s on 16 vCPUs (Intel Xeon).", "r²SCAN+rVV10 force constants by finite differences in the DFT code, 3 runs (72 to 74 atoms): 879 to 1,850 s each on 16 vCPUs (AMD EPYC, Intel Xeon).", "r²SCAN+rVV10 force constants by finite differences in the DFT code (2 atoms): 20 s on 8 vCPUs (AMD EPYC)."]}